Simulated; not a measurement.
{"series": "dissociative adsorption, as the crystal changes (reaction: HCl(g) → Cl* + H*; face: (0001)-2×2 with metal adatoms; cover of the other sites: none; site: an adatom and the nearest rest atom)", "what_changes": "the crystal", "about": "These values are gathered from the members' own records, and the series may have further members that aren't given here. A pair of members is compared in the methods that have both. The methods disagree on it if two put it in opposite orders, each by more than any stated margin, and it's otherwise too close to tell if one is within that margin. Signs are counted likewise. A percentage is null where the mean size is within the margin. Agreement between methods doesn't show that they're right.", "quantities": [{"quantity": "the reaction energy, in eV", "methods_and_checks": ["Plane-wave PAW DFT on slabs in the DFT code, with no zero-point terms. A learned potential proposed the structures, r²SCAN+rVV10 converged them, and any other method is a single point on those. This sort of step missed our check against measurements. Against 3 measured activation energies of hydrides' and HCl's sticking on Si(001) and Ge(001), with zero-point terms added and the lowest of our mechanisms for each, r²SCAN+rVV10 was off by 0.33 eV on average (98% of their mean size), and too low in each. On the same structures the error was 0.26 eV (77%) in HSE06-D3(BJ), 0.21 eV (62%) in rev-vdW-DF2, 0.19 eV (57%) in RPBE. An apparent activation energy of sticking is only a rough measure of the saddle's energy from the gas. RPBE has no dispersion term, so can put a state that dispersion binds, as it does a large adsorbed molecule, far too high. The methods' agreement is therefore also counted without it."], "members": [{"member": "AlN, at an adatom and the nearest rest atom (bare Al and bare Al)", "note": "Its own record lists a doubt.", "r²SCAN+rVV10": -3.01, "HSE06-D3(BJ)": -3.1, "rev-vdW-DF2": -2.87, "RPBE": -2.26}, {"member": "GaN, at an adatom and the nearest rest atom (bare Ga and bare Ga)", "note": "Its own record lists a doubt. In its lowest product a fragment is also bonded to a further atom of the surface, and other members may have missed such a form. Its reaction energy is for the product in which Cl goes to the Ga rest atom and H to the Ga adatom, and its other values are for a path on which Cl goes to the Ga adatom and H to the Ga rest atom.", "r²SCAN+rVV10": -2.48, "HSE06-D3(BJ)": -2.5, "rev-vdW-DF2": -2.22, "RPBE": -1.66}, {"member": "InN, at an adatom and the nearest rest atom (bare In and bare In)", "note": "Its own record lists a doubt. One of its states has partly filled levels, and so no true spin state. In its lowest product a fragment is also bonded to a further atom of the surface, and other members may have missed such a form. Its reaction energy is for the product in which Cl goes to the In rest atom and H to the In adatom, and its other values are for a path on which Cl goes to the In adatom and H to the In rest atom.", "r²SCAN+rVV10": -2.24, "HSE06-D3(BJ)": -2.26, "rev-vdW-DF2": -1.96, "RPBE": -1.53}], "agreement": {"margin": 0.03, "all methods but RPBE": {"on_each_member's_sign": {"agree": 3, "disagree": 0}, "on_each_pair's_order": {"agree": 3, "disagree": 0}}, "all methods": {"on_each_member's_sign": {"agree": 3, "disagree": 0}, "on_each_pair's_order": {"agree": 3, "disagree": 0}}, "HSE06-D3(BJ) against r²SCAN+rVV10": {"on_each_member's_sign": {"agree": 3, "disagree": 0}, "on_each_pair's_order": {"agree": 3, "disagree": 0}, "mean_difference": -0.0433, "mean_absolute_difference_as_percent_of_the_mean_size": 1.7, "mean_absolute_difference_in_changes_between_members_as_percent_of_their_mean_size": 9.1}, "rev-vdW-DF2 against r²SCAN+rVV10": {"on_each_member's_sign": {"agree": 3, "disagree": 0}, "on_each_pair's_order": {"agree": 3, "disagree": 0}, "mean_difference": 0.227, "mean_absolute_difference_as_percent_of_the_mean_size": 8.8, "mean_absolute_difference_in_changes_between_members_as_percent_of_their_mean_size": 18.2}, "RPBE against r²SCAN+rVV10": {"on_each_member's_sign": {"agree": 3, "disagree": 0}, "on_each_pair's_order": {"agree": 3, "disagree": 0}, "mean_difference": 0.76, "mean_absolute_difference_as_percent_of_the_mean_size": 29.5, "mean_absolute_difference_in_changes_between_members_as_percent_of_their_mean_size": 14.3}}}, {"quantity": "the adsorption energy, in eV", "methods_and_checks": ["Plane-wave PAW DFT on slabs in the DFT code, with no zero-point terms. A learned potential proposed the structures, r²SCAN+rVV10 converged them, and any other method is a single point on those. This sort of step missed our check against measurements. Against 3 measured activation energies of hydrides' and HCl's sticking on Si(001) and Ge(001), with zero-point terms added and the lowest of our mechanisms for each, r²SCAN+rVV10 was off by 0.33 eV on average (98% of their mean size), and too low in each. On the same structures the error was 0.26 eV (77%) in HSE06-D3(BJ), 0.21 eV (62%) in rev-vdW-DF2, 0.19 eV (57%) in RPBE. An apparent activation energy of sticking is only a rough measure of the saddle's energy from the gas. RPBE has no dispersion term, so can put a state that dispersion binds, as it does a large adsorbed molecule, far too high. The methods' agreement is therefore also counted without it."], "members": [{"member": "GaN, at an adatom and the nearest rest atom (bare Ga and bare Ga)", "note": "Its own record lists a doubt. In its lowest product a fragment is also bonded to a further atom of the surface, and other members may have missed such a form. Its reaction energy is for the product in which Cl goes to the Ga rest atom and H to the Ga adatom, and its other values are for a path on which Cl goes to the Ga adatom and H to the Ga rest atom.", "r²SCAN+rVV10": -0.26, "HSE06-D3(BJ)": -0.27, "rev-vdW-DF2": -0.19, "RPBE": -0.02}, {"member": "InN, at an adatom and the nearest rest atom (bare In and bare In)", "note": "Its own record lists a doubt. In its adsorbed state a bond of the surface's own has already changed. One of its states has partly filled levels, and so no true spin state. In its lowest product a fragment is also bonded to a further atom of the surface, and other members may have missed such a form. Its reaction energy is for the product in which Cl goes to the In rest atom and H to the In adatom, and its other values are for a path on which Cl goes to the In adatom and H to the In rest atom. The program warned of one of its states in HSE06-D3(BJ).", "r²SCAN+rVV10": -0.14, "HSE06-D3(BJ)": -0.12, "rev-vdW-DF2": -0.23, "RPBE": 0.0}], "agreement": {"margin": 0.03, "all methods but RPBE": {"on_each_member's_sign": {"agree": 2, "disagree": 0}, "on_each_pair's_order": {"agree": 0, "disagree": 1}}, "all methods": {"on_each_member's_sign": {"agree": 0, "disagree": 0, "too_close_to_tell": 2}, "on_each_pair's_order": {"agree": 0, "disagree": 1}}, "HSE06-D3(BJ) against r²SCAN+rVV10": {"on_each_member's_sign": {"agree": 2, "disagree": 0}, "on_each_pair's_order": {"agree": 1, "disagree": 0}, "mean_difference": 0.005, "mean_absolute_difference_as_percent_of_the_mean_size": 7.5, "mean_absolute_difference_in_changes_between_members_as_percent_of_their_mean_size": 25.0}, "rev-vdW-DF2 against r²SCAN+rVV10": {"on_each_member's_sign": {"agree": 2, "disagree": 0}, "on_each_pair's_order": {"agree": 0, "disagree": 1}, "mean_difference": -0.01, "mean_absolute_difference_as_percent_of_the_mean_size": 40.0, "mean_absolute_difference_in_changes_between_members_as_percent_of_their_mean_size": 133.3}, "RPBE against r²SCAN+rVV10": {"on_each_member's_sign": {"agree": 0, "disagree": 0, "too_close_to_tell": 2}, "on_each_pair's_order": {"agree": 0, "disagree": 0, "too_close_to_tell": 1}, "mean_difference": 0.19, "mean_absolute_difference_as_percent_of_the_mean_size": 95.0, "mean_absolute_difference_in_changes_between_members_as_percent_of_their_mean_size": 83.3}}}]}